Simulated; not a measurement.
{"title": "First ligand exchange, on α-quartz SiO₂(10-10) with 7.6 vicinal silanols per nm²: Si₂Cl₆ binds at O–H and loses Cl as HCl", "sort": "first ligand exchange", "process": "Steps of this sort occur in a precursor's half-cycle of atomic layer deposition. These molecules and this surface are one of many combinations that were calculated for comparison, and need not be a working process.", "equation": "O–H* + Si₂Cl₆ → O–Si(SiCl₃)Cl₂* + HCl", "notation": "A star marks what is bound to the surface. SiCl₃ is trichlorosilyl.", "surface": "α-quartz SiO₂(10-10) with 7.6 vicinal silanols per nm²", "molecules": ["Si₂Cl₆, hexachlorodisilane (HCDS)", "HCl, hydrogen chloride"], "series": [{"series": "on several surfaces: Si₂Cl₆ binds at X–H and loses Cl as HCl", "what_changes": "the surface", "here": "α-quartz SiO₂(10-10) with 7.6 vicinal silanols per nm²"}], "method": {"slab": "The slab was cut from the bulk crystal, with six planes of Si. Its lowest layers are held at the bulk's places, and their cut bonds are capped with OH. Its top was annealed with the learned potential PET-MAD-S 1.6, and r²SCAN+rVV10 then chose among several forms. The cell has r²SCAN+rVV10's own lattice constants. For this record DFT relaxed all but the 50 held atoms of the slab's 120 (Si₃₀H₂₀O₇₀), in a periodic cell of 11.12 by 11.80 Å at 85° (1.31 nm²) that is 27.5 Å high. Any DFT that went into making the slab beforehand, as for its lattice constants, was done in our DFT code, another plane-wave PAW code.", "dft": "Plane-wave PAW DFT in VASP 6.6.1, with a cutoff of 500 eV, the Γ point alone, Gaussian smearing of 0.01 eV and a dipole correction. Each gas is one molecule in a box, at the same cutoff. The PAW datasets are VASP's Cl_h, H_GW, O_GW_new and Si, whose projectors are applied in real space on slabs. Structures were converged on r²SCAN+rVV10's own forces, to 0.03 eV/Å unless a doubt says otherwise, by our optimiser, in which a learned potential only chooses the next point. Each energy is then a single point from a fresh start, with its total moment held at a whole number. Where a closed shell on a slab had orbitals that polarise easily, or a narrow gap, a start with opposed moments was tried too, and a triplet if that won, if the gap was narrow or, in r²SCAN+rVV10, if one atom had filled and empty levels close together. A molecule with a small gap was tried at other total moments. Other methods began from r²SCAN+rVV10's moments, and on a slab kept an open shell's total. The lowest state is given, and that search can miss a lower one. The values in HSE06-D3(BJ), rev-vdW-DF2 and RPBE are such single points on r²SCAN+rVV10's structures, and not those methods' own minima or saddles. RPBE has no dispersion term, so can put a state that dispersion binds, as it does a large adsorbed molecule, far too high. Short launches in RPBE start each run, seed its spins, and print the charges of r²SCAN+rVV10's orbitals, which they then hold still. Their energies and forces, of which VASP can warn, aren't used.", "search": "Paths were searched with the potential PET-MAD (PET-MAD-S 1.6, learned from r²SCAN without spin), with D3(BJ) added. From 8 choices of reacting atoms it relaxed 203 poses with the bonds half made, tried to climb from 32 of them to saddles, and drove the bonds from 20 other starts, and found 42 paths, repeats included. The choices were of these sorts: at an OH bonded to one Si, with that group's own hydrogen; at an OH bonded to one Si, whose proton is passed on by an OH bonded to one Si. A second learned potential made 157 further searches for saddles and relaxed 200 poses of the adsorbed gas. 10 of the lowest paths were then tried in DFT. The record gives one that runs downhill from the gas if there is one, and otherwise the lowest, preferring those without side reactions. Each saddle has a negative curvature in DFT, and was followed down on both sides. A lower path, or another reaction altogether, may exist. Any barrier between the gas and the path's start wasn't searched for in DFT.", "clusters": "A value “on a cluster” is the slab's in HSE06-D3(BJ), plus the named method's less HSE06-D3(BJ)'s on H8Cl6O2Si4, which is cut from each structure around the reacting atoms, with H on its 6 cut bonds. A gas is its own cluster. Those runs are PySCF's, all-electron and scalar-relativistic (X2C), with density fitting and no counterpoise correction. The functionals are in x2c-TZVPPall with added diffuse functions, and the VV10 and rVV10 terms are evaluated on densities that were converged without them. Whatever the cluster leaves out, such as most of a molecule's binding by dispersion, stays the hybrid's. As a test of the cut, the change from r²SCAN+rVV10 to HSE06-D3(BJ) in the barrier differs by 0.03 eV between cluster and slab, or 5% of that value. In six other cases, ωB97M-V's values on a cluster lay a mean 0.07 eV (6%) from its values on the whole slab in our DFT code, mostly binding more, and 0.19 eV (25%) for one adsorption.", "zero_point_terms": "They are harmonic, from the vibrations of 14 atoms at and around the reacting bonds, with all the others held. Each is for r²SCAN+rVV10's own states, and needn't suit a method whose value is between others. DFT's are from central differences of 0.03 Å, which soften the turning of an X–H, so that a free H₂'s or HF's reads up to about 200i cm⁻¹. "}, "known_errors": ["This sort of step missed our check against measurements. Against 4 measured apparent activation energies, of silanes with silica's OH and of water with Al–CH₃, with zero-point terms added, r²SCAN+rVV10 was off by 0.27 eV on average (31% of their mean size), and too low in 2. On the same structures the error was 0.26 eV (30%) in HSE06-D3(BJ), 0.28 eV (33%) in rev-vdW-DF2, 0.48 eV (56%) in RPBE. Of 5 differences over 0.3 eV between those cases, r²SCAN+rVV10 had the right sign in 3, and was off by 0.45 eV (55%) on average. One reference was measured in supercritical CO₂, and one is our slope through two measured rates. No barrier of a metal precursor, or on a nitride, was checked. As a rough test of energies, one molecule's ligand exchanges in r²SCAN+rVV10 released this share of a whole cycle's measured heat, which includes the film's condensation: 72% for Al₂O₃. These checks, and any counts of repeated searches, are from calculations in our DFT code, another code. On our DFT code's structures for 81 cases, VASP's barriers and energies differed from that code's by a mean 0.016 eV in r²SCAN+rVV10 (1.4% of their mean size), by 0.009 eV or less in HSE06-D3(BJ) and RPBE (under 1%), and by 0.031 eV in rev-vdW-DF2 (3%). In the 38 quickest of 64 cases that were repeated whole, r²SCAN+rVV10's values differed by a median 0.013 eV (1%). But three of those searches ended with another path or site, and had values up to fourfold, or 1.5 eV, apart.", "In 97 random steps of this kind, searched with one potential, a second search with twice the tries found a path more than 0.1 eV lower, or one with no barrier, in 16, where barriers averaged 0.9 eV. Three slower ones hadn't ended, and neither search can find a mechanism that wasn't among its routes.", "In our DFT code, a finer k-mesh moved barriers and reaction energies by under 0.01 eV on average (under 1%), and by 0.17 eV at most.", "Energies are electronic ones, extrapolated to no smearing, with no zero-point, thermal or entropy terms and no spin–orbit coupling. They hold for this slab and coverage, and the slab's size wasn't varied for this case."], "reacting_bonds": {"site_and_mechanism": "at an OH bonded to one Si, whose proton is passed on by an OH bonded to one Si", "bonds_to_form": ["H106–Cl127", "Si121–O111", "H116–O101"], "bonds_to_break": ["O101–H106", "Si121–Cl127", "O111–H116"]}, "outcome": "Two saddles were found on the path.", "values": [{"quantity": "barrier", "definition": "The energy of saddle 2 less that of the adsorbed complex. It's the path's largest rise from a minimum to a later saddle. The path itself starts 0.13 eV above the latter, and no barrier between those two was calculated.", "eV": {"r²SCAN+rVV10": 0.67, "HSE06-D3(BJ)": 0.69, "rev-vdW-DF2": 0.68, "RPBE": 1.34, "ωB97M-V on a cluster": 0.7}, "agreement": "The slab's 3 methods with dispersion span 0.02 eV, or 3% of r²SCAN+rVV10's value.", "zero_point_term_to_add_eV": {"r²SCAN+rVV10": -0.06}}, {"quantity": "saddle's energy from the gas", "definition": "The energy of saddle 2 less that of the reactants apart. It's negative where the saddle lies below the gas's level.", "eV": {"r²SCAN+rVV10": 0.07, "HSE06-D3(BJ)": 0.05, "rev-vdW-DF2": 0.19, "RPBE": 1.87, "ωB97M-V on a cluster": 0.05}, "agreement": "The slab's 3 methods with dispersion agree on the sign, and span 0.14 eV. RPBE, without dispersion, has the same sign as r²SCAN+rVV10.", "zero_point_term_to_add_eV": {"r²SCAN+rVV10": -0.04}}, {"quantity": "reverse barrier", "definition": "The energy of saddle 2 less that of the path's end. It's the largest such rise on the way back from the path's end.", "eV": {"r²SCAN+rVV10": 0.49, "HSE06-D3(BJ)": 0.47, "rev-vdW-DF2": 0.44, "RPBE": 0.61, "ωB97M-V on a cluster": 0.52}, "agreement": "The slab's 3 methods with dispersion span 0.05 eV, or 10% of r²SCAN+rVV10's value.", "zero_point_term_to_add_eV": {"r²SCAN+rVV10": 0.03}}, {"quantity": "largest rise", "definition": "Each method's own largest rise from one state to a later one, between the reactants and the products, among the states that it calculated. In r²SCAN+rVV10 it's from the adsorbed complex to saddle 2.", "eV": {"r²SCAN+rVV10": 0.67, "HSE06-D3(BJ)": 0.69, "rev-vdW-DF2": 0.68, "RPBE": 1.87, "ωB97M-V on a cluster": 0.7}, "agreement": "The slab's 3 methods with dispersion span 0.02 eV, or 3% of r²SCAN+rVV10's value.", "zero_point_term_to_add_eV": {"r²SCAN+rVV10": -0.06}}, {"quantity": "adsorption energy", "definition": "The energy of the adsorbed complex less that of the reactants apart. It's negative where the gas binds, before it reacts. Only places near the reacting sites were searched.", "eV": {"r²SCAN+rVV10": -0.6, "HSE06-D3(BJ)": -0.64, "rev-vdW-DF2": -0.49, "RPBE": 0.54, "ωB97M-V on a cluster": -0.65}, "agreement": "The slab's 3 methods with dispersion agree on the sign, and span 0.15 eV, or 25% of r²SCAN+rVV10's value. RPBE, without dispersion, has the opposite sign to r²SCAN+rVV10.", "zero_point_term_to_add_eV": {"r²SCAN+rVV10": 0.01}}, {"quantity": "reaction energy", "definition": "The energy of the products apart less that of the reactants apart. It's negative where the step releases energy. The surface after was relaxed from this path's end, and may not be in its lowest form.", "eV": {"r²SCAN+rVV10": -0.3, "HSE06-D3(BJ)": -0.36, "rev-vdW-DF2": -0.18, "RPBE": 0.75, "ωB97M-V on a cluster": -0.41}, "agreement": "The slab's 3 methods with dispersion agree on the sign, and span 0.18 eV, or 60% of r²SCAN+rVV10's value. RPBE, without dispersion, has the opposite sign to r²SCAN+rVV10.", "zero_point_term_to_add_eV": {"r²SCAN+rVV10": -0.13}}, {"quantity": "reaction energy to the lowest product found", "definition": "The same equation's energy, to the lowest product of a separate search over sites and conformers, which a learned potential proposed and DFT relaxed. No path to that product was calculated. This case's series take this value. Its route or site, before it relaxed: at an OH bonded to one Si, with that group's own hydrogen. In it O111 is bonded to Si121 and Si71; Si121 is bonded to O111, Cl127, Cl128 and Si123.", "eV": {"r²SCAN+rVV10": -0.35, "HSE06-D3(BJ)": -0.44, "rev-vdW-DF2": -0.23, "RPBE": 0.66}, "agreement": "The slab's 3 methods with dispersion agree on the sign, and span 0.21 eV, or 60% of r²SCAN+rVV10's value. RPBE, without dispersion, has the opposite sign to r²SCAN+rVV10."}, {"quantity": "reaction energy before anything leaves", "definition": "The energy of the path's end less that of the reactants apart.", "eV": {"r²SCAN+rVV10": -0.42, "HSE06-D3(BJ)": -0.41, "rev-vdW-DF2": -0.25, "RPBE": 1.26, "ωB97M-V on a cluster": -0.47}, "agreement": "The slab's 3 methods with dispersion agree on the sign, and span 0.17 eV, or 40% of r²SCAN+rVV10's value. RPBE, without dispersion, has the opposite sign to r²SCAN+rVV10.", "zero_point_term_to_add_eV": {"r²SCAN+rVV10": -0.07}}, {"quantity": "desorption energy of what leaves", "definition": "The energy of the products apart less that of the path's end. It includes the surface's relaxation afterwards, and no barrier to it was searched for.", "eV": {"r²SCAN+rVV10": 0.12, "HSE06-D3(BJ)": 0.05, "rev-vdW-DF2": 0.07, "RPBE": -0.51, "ωB97M-V on a cluster": 0.05}, "agreement": "The slab's 3 methods with dispersion agree on the sign, and span 0.07 eV, or 58% of r²SCAN+rVV10's value. RPBE, without dispersion, has the opposite sign to r²SCAN+rVV10.", "zero_point_term_to_add_eV": {"r²SCAN+rVV10": -0.06}}], "rate_constants": {"about": "log₁₀ of rates in s⁻¹ over one saddle at one site, by harmonic transition-state theory. Each takes its method's energies, and r²SCAN+rVV10's quantum vibrations of the atoms that the zero-point terms cover, with those under 50 cm⁻¹ raised to that. The spread is that of the methods with dispersion. It isn't the whole error, since tunnelling, other paths, anharmonic motion and the other atoms' entropy are left out. None is given where a barrier is too low for the theory, or from a molecule that the method binds by under 3kT. They haven't been checked against measurements, and aren't rates of growth or etching.", "tables": [{"of": "From the gas over saddle 2. It's for a free site and an ideal gas at 1 Torr, and holds while adsorbed molecules mostly desorb again. None is given where they would mostly fill the site.", "rates": [{"celsius": 100, "log10_per_second": {"r²SCAN+rVV10": -1.8, "HSE06-D3(BJ)": -1.5, "rev-vdW-DF2": -3.4, "RPBE": -26.1, "ωB97M-V on a cluster": -1.5}, "spread_in_decades": 1.9}, {"celsius": 200, "log10_per_second": {"r²SCAN+rVV10": -1.6, "HSE06-D3(BJ)": -1.4, "rev-vdW-DF2": -2.8, "RPBE": -20.8, "ωB97M-V on a cluster": -1.3}, "spread_in_decades": 1.5}, {"celsius": 300, "log10_per_second": {"r²SCAN+rVV10": -1.4, "HSE06-D3(BJ)": -1.2, "rev-vdW-DF2": -2.4, "RPBE": -17.2, "ωB97M-V on a cluster": -1.2}, "spread_in_decades": 1.2}, {"celsius": 400, "log10_per_second": {"r²SCAN+rVV10": -1.3, "HSE06-D3(BJ)": -1.1, "rev-vdW-DF2": -2.1, "RPBE": -14.7, "ωB97M-V on a cluster": -1.1}, "spread_in_decades": 1.0}]}, {"of": "From the adsorbed complex over saddle 2. The molecule can desorb instead, so this doesn't rank gases by how readily they react.", "rates": [{"celsius": 100, "log10_per_second": {"r²SCAN+rVV10": 3.4, "HSE06-D3(BJ)": 3.1, "rev-vdW-DF2": 3.2, "RPBE": null, "ωB97M-V on a cluster": 3.0}, "spread_in_decades": 0.4}, {"celsius": 200, "log10_per_second": {"r²SCAN+rVV10": 5.1, "HSE06-D3(BJ)": 4.9, "rev-vdW-DF2": 5.0, "RPBE": null, "ωB97M-V on a cluster": 4.8}, "spread_in_decades": 0.3}, {"celsius": 300, "log10_per_second": {"r²SCAN+rVV10": 6.3, "HSE06-D3(BJ)": 6.1, "rev-vdW-DF2": 6.1, "RPBE": null, "ωB97M-V on a cluster": 6.0}, "spread_in_decades": 0.3}, {"celsius": 400, "log10_per_second": {"r²SCAN+rVV10": 7.1, "HSE06-D3(BJ)": 6.9, "rev-vdW-DF2": 7.0, "RPBE": null, "ωB97M-V on a cluster": 6.8}, "spread_in_decades": 0.3}]}]}, "notes": ["Where two minima follow each other on the path, the saddle between them wasn't located. They can differ in conformation or in bonding.", "HSE06-D3(BJ)'s exact exchange is on VASP's coarser grid (PRECFOCK = Fast). "], "states": {"about": "All of these are r²SCAN+rVV10's, unless a key names another method. An atom's number is its place in the cell, and a bonded neighbour is any atom within about 1.3 times the sum of the covalent radii, which at a saddle can be a mere contact. Energies count from the surface before the step, with any arriving gas far away. An imaginary wavenumber is from DFT's curvature along a direction that the optimiser's model gave, so its size is roughly a lower limit. Stiff vibrations are the harmonic ones above 1300 cm⁻¹, of the atoms around the reacting bonds alone. A slab's gap and edges are those of the whole thin slab at its k-points, surface states and underside included, so they aren't the material's own. Where a molecule has no bound empty level, its LUMO is a state of its box. The dipole is the whole cell's, and is positive where its positive end is on top. Bader's charges are from VASP's smooth valence density, in basins that critic2 found, and in tests lay up to 0.23 e from those of our DFT code (about 6% of Si's, and 10% of H's). Bader's charges are left out where their basins were doubtful, and on a slab with covalent bonds between like atoms, where their signs can mislead. Hirshfeld's are on another scale, and are usually several times smaller. ", "in_order": [{"state": "the surface before the step", "is": "a minimum", "lengths_Å": {"H116–O101": 1.73, "O101–H106": 0.97, "O111–H116": 0.98}, "stiff_vibrations_per_cm": [3406, 3637], "bonded_neighbours_Å": {"O101": "H106 0.97, Si66 1.64", "H106": "O101 0.97", "O111": "H116 0.98, Si71 1.62", "H116": "O111 0.98"}, "bader_charges_e": {"O101": -1.49, "H106": 0.7, "O111": -1.51, "H116": 0.71}, "hirshfeld_charges_e": {"O101": -0.25, "H106": 0.16, "O111": -0.29, "H116": 0.12}, "gap_eV": {"r²SCAN+rVV10": 6.44, "HSE06-D3(BJ)": 7.55}, "band_edges_from_the_vacuum_eV": {"r²SCAN+rVV10": {"highest_filled": -8.5, "lowest_empty": -2.06}, "HSE06-D3(BJ)": {"highest_filled": -9.41, "lowest_empty": -1.87}}, "dipole_e_Å": -0.24}, {"state": "the arriving gas", "is": "a molecule of Si₂Cl₆", "lengths_Å": {"Si121–Cl127": 2.03}, "bonded_neighbours_Å": {"Si121": "Cl128 2.03, Cl126 2.03, Cl127 2.03, Si123 2.33", "Cl127": "Si121 2.03"}, "hirshfeld_charges_e": {"Si121": 0.26, "Cl127": -0.09}, "homo_lumo_gap_eV": {"r²SCAN+rVV10": 6.09, "HSE06-D3(BJ)": 6.83}}, {"state": "the adsorbed complex", "is": "a minimum off the path, the lowest that was found with the gas whole, which may lie at another site", "energy_eV": -0.6, "lengths_Å": {"Si121–Cl127": 2.03, "Si121–O111": 3.31, "Cl128–O111": 3.2}, "stiff_vibrations_per_cm": [3345, 3652], "bonded_neighbours_Å": {"O111": "H116 0.98, Si71 1.62", "Si121": "Cl127 2.03, Cl126 2.04, Cl128 2.04, Si123 2.36", "Cl127": "Si121 2.03", "Cl128": "Si121 2.04"}, "bader_charges_e": {"O111": -1.54, "Si121": 2.18, "Cl127": -0.73, "Cl128": -0.72, "sum over the atoms from the gas": 0.02}, "hirshfeld_charges_e": {"O111": -0.3, "Si121": 0.27, "Cl127": -0.09, "Cl128": -0.06}, "gap_eV": {"r²SCAN+rVV10": 5.92, "HSE06-D3(BJ)": 6.63}, "dipole_e_Å": -0.22}, {"state": "the path's start", "is": "a minimum", "energy_eV": -0.46, "lengths_Å": {"H106–Cl127": 6.82, "Si121–O111": 4.16, "H116–O101": 1.72, "O101–H106": 0.97, "Si121–Cl127": 2.03, "O111–H116": 0.98}}, {"state": "intermediate 1", "is": "a minimum", "energy_eV": -0.43, "lengths_Å": {"H106–Cl127": 4.77, "Si121–O111": 3.4, "H116–O101": 1.71, "O101–H106": 0.97, "Si121–Cl127": 2.03, "O111–H116": 0.98}}, {"state": "saddle 1", "is": "a saddle", "energy_eV": 0.06, "lengths_Å": {"H106–Cl127": 3.89, "Si121–O111": 1.92, "H116–O101": 1.48, "O101–H106": 0.97, "Si121–Cl127": 2.2, "O111–H116": 1.03}, "angles_deg": {"O101–H106–Cl127": 55, "Si121–Cl127–H106": 69, "Cl127–Si121–O111": 83, "H116–O111–Si121": 108, "H106–O101–H116": 110, "O111–H116–O101": 174}, "stiff_vibrations_per_cm": [1432, 2534, 3666], "bonded_neighbours_Å": {"O101": "H106 0.97, Si66 1.65", "H106": "O101 0.97", "O111": "H116 1.03, Si71 1.67, Si121 1.92", "H116": "O111 1.03", "Si121": "O111 1.92, Cl126 2.06, Cl128 2.14, Cl127 2.20, Si123 2.35", "Cl127": "Si121 2.20"}, "bader_charges_e": {"O101": -1.47, "H106": 0.69, "O111": -1.57, "H116": 0.71, "Si121": 2.29, "Cl127": -0.71}, "hirshfeld_charges_e": {"O101": -0.22, "H106": 0.16, "O111": -0.21, "H116": 0.11, "Si121": 0.29, "Cl127": -0.09}, "gap_eV": {"r²SCAN+rVV10": 4.46, "HSE06-D3(BJ)": 5.17}, "dipole_e_Å": -0.77}, {"state": "intermediate 2", "is": "a minimum", "energy_eV": 0.03, "lengths_Å": {"H106–Cl127": 3.85, "Si121–O111": 1.83, "H116–O101": 1.43, "O101–H106": 0.97, "Si121–Cl127": 2.24, "O111–H116": 1.06}}, {"state": "intermediate 3", "is": "a minimum", "energy_eV": 0.02, "lengths_Å": {"H106–Cl127": 3.83, "Si121–O111": 1.79, "H116–O101": 1.39, "O101–H106": 0.98, "Si121–Cl127": 2.25, "O111–H116": 1.08}}, {"state": "saddle 2", "is": "a saddle", "energy_eV": 0.07, "lengths_Å": {"H106–Cl127": 2.61, "Si121–O111": 1.72, "H116–O101": 1.1, "O101–H106": 0.98, "Si121–Cl127": 2.34, "O111–H116": 1.37}, "angles_deg": {"O101–H106–Cl127": 110, "Si121–Cl127–H106": 82, "Cl127–Si121–O111": 86, "H116–O111–Si121": 112, "H106–O101–H116": 103, "O111–H116–O101": 173}, "stiff_vibrations_per_cm": [1595, 1797, 3594], "bonded_neighbours_Å": {"O101": "H106 0.98, H116 1.10, Si66 1.72", "H106": "O101 0.98", "O111": "Si71 1.65, Si121 1.72", "H116": "O101 1.10", "Si121": "O111 1.72, Cl126 2.06, Cl128 2.21, Cl127 2.34, Si123 2.38", "Cl127": "Si121 2.34"}, "bader_charges_e": {"O101": -1.44, "H106": 0.71, "O111": -1.59, "H116": 0.7, "Si121": 2.28, "Cl127": -0.73}, "hirshfeld_charges_e": {"O101": -0.14, "H106": 0.19, "O111": -0.25, "H116": 0.12, "Si121": 0.29, "Cl127": -0.18}, "gap_eV": {"r²SCAN+rVV10": 4.91, "HSE06-D3(BJ)": 5.58}, "dipole_e_Å": -0.64}, {"state": "the path's end", "is": "a minimum", "energy_eV": -0.42, "lengths_Å": {"H106–Cl127": 1.32, "Si121–O111": 1.64, "H116–O101": 0.97, "O101–H106": 1.72, "Si121–Cl127": 3.38, "O111–H116": 2.13}, "stiff_vibrations_per_cm": [2361, 3739], "bonded_neighbours_Å": {"O101": "H116 0.97, Si66 1.64", "H106": "Cl127 1.32", "O111": "Si71 1.64, Si121 1.64", "H116": "O101 0.97", "Si121": "O111 1.64, Cl126 2.03, Cl128 2.05, Si123 2.36", "Cl127": "H106 1.32"}, "bader_charges_e": {"O101": -1.47, "H106": 0.4, "O111": -1.63, "H116": 0.69, "Si121": 2.29, "Cl127": -0.42}, "hirshfeld_charges_e": {"O101": -0.25, "H106": 0.07, "O111": -0.29, "H116": 0.14, "Si121": 0.32, "Cl127": -0.06}, "gap_eV": {"r²SCAN+rVV10": 5.9, "HSE06-D3(BJ)": 6.64}, "dipole_e_Å": -0.31}, {"state": "the surface after the step", "is": "a minimum", "lengths_Å": {"Si121–O111": 1.63, "H116–O101": 0.97, "O111–H116": 1.86}, "stiff_vibrations_per_cm": [3698], "bonded_neighbours_Å": {"O101": "H116 0.97, Si66 1.61", "O111": "Si121 1.63, Si71 1.64", "H116": "O101 0.97", "Si121": "O111 1.63, Cl126 2.02, Cl128 2.04, Si123 2.33"}, "hirshfeld_charges_e": {"O101": -0.3, "O111": -0.27, "H116": 0.11, "Si121": 0.33}, "gap_eV": {"r²SCAN+rVV10": 6.03, "HSE06-D3(BJ)": 6.83}, "band_edges_from_the_vacuum_eV": {"r²SCAN+rVV10": {"highest_filled": -7.93, "lowest_empty": -1.9}, "HSE06-D3(BJ)": {"highest_filled": -8.48, "lowest_empty": -1.65}}, "dipole_e_Å": -0.05}, {"state": "the leaving gas", "is": "a molecule of HCl", "lengths_Å": {"H106–Cl127": 1.28}, "stiff_vibrations_per_cm": [2971], "bonded_neighbours_Å": {"H106": "Cl127 1.28", "Cl127": "H106 1.28"}, "bader_charges_e": {"H106": 0.28, "Cl127": -0.28}, "hirshfeld_charges_e": {"H106": 0.11, "Cl127": -0.11}, "homo_lumo_gap_eV": {"r²SCAN+rVV10": 7.8, "HSE06-D3(BJ)": 8.31}}]}, "structures": {"about": "Positions in Å of the reacting groups and the atoms that hold them, with the vacuum along +z. The slab is periodic in its plane, so two bonded atoms may be printed a cell apart. The minima and saddles are r²SCAN+rVV10's.", "the path's start": "Si66 2.68 2.55 13.52; Si71 3.13 -1.73 13.68; O101 2.12 1.59 14.72; H106 1.19 1.65 14.98; O111 3.31 -0.82 15.00; H116 2.86 0.06 15.01; Si121 3.46 -3.43 18.23; Cl122 1.41 -5.51 20.25; Si123 3.16 -5.51 19.22; Cl124 3.09 -6.93 17.77; Cl125 4.70 -5.91 20.48; Cl126 3.43 -1.96 19.64; Cl127 5.23 -3.37 17.23; Cl128 1.91 -3.15 16.94", "saddle 1": "Si66 2.79 2.55 13.40; Si71 3.10 -1.81 13.62; O101 2.21 1.50 14.54; H106 1.37 1.66 14.99; O111 2.93 -0.87 14.98; H116 2.70 0.12 14.79; Si121 3.02 -1.09 16.88; Cl122 2.60 -2.89 20.03; Si123 3.87 -1.68 19.00; Cl124 5.62 -2.69 18.66; Cl125 4.25 -0.06 20.17; Cl126 1.30 -0.01 17.24; Cl127 4.63 0.40 16.69; Cl128 2.45 -3.11 16.50", "saddle 2": "Si66 2.83 2.58 13.39; Si71 3.09 -1.80 13.60; O101 2.31 1.51 14.63; H106 2.43 1.83 15.54; O111 3.01 -0.83 14.93; H116 2.64 0.46 14.69; Si121 3.24 -1.13 16.61; Cl122 4.11 -2.37 19.73; Si123 4.92 -2.26 17.87; Cl124 5.31 -4.16 17.22; Cl125 6.75 -1.37 18.01; Cl126 1.75 -0.14 17.61; Cl127 4.58 0.79 16.58; Cl128 2.16 -3.06 16.49", "the path's end": "Si66 2.82 2.56 13.46; Si71 3.15 -1.84 13.66; O101 2.28 1.70 14.75; H106 3.59 1.56 15.86; O111 3.01 -1.06 15.09; H116 2.02 0.78 14.67; Si121 2.89 -1.53 16.66; Cl122 4.09 -2.18 19.83; Si123 4.78 -2.18 17.91; Cl124 5.27 -4.08 17.37; Cl125 6.52 -1.11 17.86; Cl126 1.72 -0.17 17.61; Cl127 4.67 1.34 16.60; Cl128 1.88 -3.32 16.73"}, "run_times": ["search for the step's paths with the learned potential PET-MAD and D3(BJ) (128 atoms): 7,385 s on 16 vCPUs (AMD EPYC).", "first guesses at the step's saddles with the learned potential PET-MAD and D3(BJ) (128 atoms): 560 s on 16 vCPUs (AMD EPYC).", "searches for saddles and their ends with a learned potential, and not DFT, 3 runs (128 atoms): 23 to 205 s each on one shared H100.", "relaxations with a learned potential, and not DFT, 2 runs (126 to 128 atoms): 19 to 47 s each on one shared H100.", "checks of the proposed structures with the learned potential PET-MAD and D3(BJ), 2 runs (128 atoms): 32 to 230 s each on 8 vCPUs (AMD EPYC, Intel Xeon).", "search for the lowest product with the learned potential PET-MAD and D3(BJ) (128 atoms): 340 s on 16 vCPUs (Intel Xeon).", "single points of a molecule or a capped cluster in HSE06-D3(BJ), ωB97M-V, r²SCAN+rVV10, in a triple-zeta basis, in PySCF, 3 runs (2 to 12 atoms): 8 to 69 s each on 8 vCPUs (AMD EPYC, Intel Xeon).", "single points of a molecule or a capped cluster in HSE06-D3(BJ), ωB97M-V, r²SCAN+rVV10, in a triple-zeta basis, in PySCF, 5 runs (18 to 20 atoms): 139 to 316 s each on 16 vCPUs (AMD EPYC)."]}